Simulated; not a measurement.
{"formula": "MnB4", "space_group": "P2_1/c", "property": "the elastic constants, and the bulk, shear and Young's moduli", "method": {"name": "small strains, starting from the crystal as relaxed in LDA", "program": "our DFT code", "run_in": "LDA", "as_run": ["Our DFT code strained the relaxed crystal, in LDA."], "in_general": "The cell is strained slightly along each independent direction, its atoms are relaxed, and the elastic constants are read from the stresses, in the ground state's own method and magnetic order. The moduli are Hill's means for a dense polycrystal at 0 K. They say how a perfect crystal gives at first, and nothing of when it yields or breaks. Our DFT code, VASP or ABINIT gives the forces and stresses, and our own scripts fit the constants to them. Outside our DFT code they also relax the atoms, and they correct VASP's stress for its cutoff."}, "notes": ["Our DFT code strained the relaxed crystal, in LDA."], "values": {"bulk_modulus_in_GPa": 303, "shear_modulus_in_GPa": 259, "Young's_modulus_in_GPa": 604}, "structure": {"cell": {"a": 5.344, "b": 5.292, "c": 5.38, "beta": 114.64}, "sites": [["Mn", "4e", 0.2292, 0.0005, 0.2225], ["B", "4e", 0.1352, 0.6866, 0.3615], ["B", "4e", 0.171, 0.1295, 0.8234], ["B", "4e", 0.3371, 0.6296, 0.1572], ["B", "4e", 0.3714, 0.1812, 0.6237]], "relaxed_in": "LDA", "starting_structure": "a calculated one from the Materials Project"}, "notes_on_the_results": {"notes": ["Elastic constants in GPa (atoms relaxed under strains of about 2%, x along a and y in the plane of a and b): C₁₁ = 576, C₁₂ = 102, C₁₃ = 118, C₂₂ = 952, C₂₃ = 122, C₃₃ = 581, C₄₄ = 257, C₅₅ = 219, C₆₆ = 254, C₁₅ = 15.4, C₂₅ = 3.5, C₃₅ = −16.4, C₄₆ = −8.8.", "A polycrystal, by Hill's mean: bulk modulus 303 GPa, shear modulus 259 GPa, Young's modulus 604 GPa, Poisson's ratio 0.17."]}, "run_times": {"this_calculation": ["Our DFT code, LDA relaxation in a fixed cell for the elastic constants, 8 runs (20 atoms, 13×13×13 k-mesh): from 62 s (6 steps) to 4.2 min (7 steps) on 16 vCPUs, summing to 18 min."]}}